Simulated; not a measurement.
{"material": "amorphous Tm₀.₉Ta₀.₁O₁.₆ on GaN", "family": "amorphous insulators on GaN and silicon carbide", "design": {"channel": "GaN", "host": "Tm", "guest": "Ta", "share": 0.1, "nitrogen": 0}, "what": "one periodic stack of amorphous Tm₀.₉Ta₀.₁O₁.₆ and GaN(0001), with two interfaces", "formula": "Ga120Ta4Tm36H18N120O73", "method": "Quenched from the melt with the learned potential PET-MAD, and partly relaxed in r²SCAN (our DFT code) with the channel's inner planes held. The barriers use this stack's line-up, HSE06 edges for the channel, and dielectric-dependent PBE0 edges for the vibrating glass. The channel is two mirrored halves, whose backs are capped with hydrogen and face each other across a gap.", "check_against_measurements": {"summary": "Barriers for holes were compared with 18 photoemission values from three groups, mostly of simple oxides on GaN. A change of insulator within one group's values was 0.63 eV off, against 1.03 eV for predicting no change, but among the metal oxides alone it was hardly better than predicting no change. Barriers for electrons failed the same check (1.6 eV off, no better than no change), and oxynitrides, the interface's own dipole and the other properties are unchecked.", "properties": {"barrier for holes": {"bar": "missed, with an error in a change of 0.63 eV, where 0.5 was allowed and predicting no change gives 1.03", "least_change_taken_as_resolved": "0.65 eV"}}, "failed": {"barrier for electrons": "an error in a change of 1.63 eV, against a bar of 0.50 and 1.60 for predicting no change"}}, "known_limit": "Against 12 measured cases on GaN and SiC, ten of this method's conduction edges were within about 0.8 eV, as often high as low. MgO's was about 3 eV too low, and that of an oxide of Al and Ti 1.5 eV too high. So a change in the barrier for electrons between insulators was no better than predicting none. Where our DFT code holds a lanthanide's 4f shell in the core, it uses pslibrary's PAW files with an added f projector. That projector was set by agreement with VASP, so a repeat in VASP isn't wholly independent.", "caveats": ["The learned potential treated Tm as Lu. DFT has Tm with its 4f shell in the core, so the edges leave out any 4f levels.", "By our own rule, a cell is partly crystallised if its cations' strongest Bragg peak is over half a perfect crystal's. Glassy ones have 0.15 to 0.4 of it, and some lie between.", "The hybrid's gaps of these glasses can miss those of real films by about 2 eV either way. Silica's is 9.9 eV against a measured 8.9 (Afanas'ev and Stesmans, 2000), and MgO's barriers on GaN are 2.3 eV for holes and 0.1 for electrons, against a measured 1.2 and 2.8 (Supardan and colleagues, 2019)."], "quench_ps": 13.8, "partly_crystallised": false, "strongest_bragg_peak_of_the_cations": 0.233, "barriers_ev": {"electrons": 1.572, "holes": 1.081}, "r2scan_gap_at_one_k_point_ev": 2.357, "largest_force_left_ev_angstrom": 0.141, "structure_from_learned_potential": {"lattice_angstrom": [[9.567, 5.524, 0.0], [-9.567, 5.524, 0.0], [0.0, 0.0, 44.84]], "sites_fractional": [["Ga", 0.9877, 0.4915, 0.624], ["Ga", 0.1626, 0.8296, 0.6259], ["Ga", 0.998, 0.0005, 0.6281], ["Ga", 0.1714, 0.3351, 0.6237], ["Ga", 0.3303, 0.6625, 0.6248], ["Ga", 0.3321, 0.1635, 0.6229], ["Ga", 0.5004, 0.5001, 0.6237], ["Ga", 0.664, 0.8294, 0.6263], ["Ga", 0.4944, 0.9902, 0.626], ["Ga", 0.662, 0.3287, 0.6248], ["Ga", 0.8328, 0.662, 0.6224], ["Ga", 0.828, 0.162, 0.6262], ["N", 0.1597, 0.6606, 0.6117], ["N", 0.3305, 0.9956, 0.6115], ["N", 0.1641, 0.1633, 0.6113], ["N", 0.3343, 0.4998, 0.6099], ["N", 0.4979, 0.8276, 0.6108], ["N", 0.4976, 0.3308, 0.6106], ["N", 0.6664, 0.6652, 0.6107], ["N", 0.8311, 0.9972, 0.6122], ["N", 0.6614, 0.1613, 0.6117], ["N", 0.8258, 0.4932, 0.6092], ["N", 0.9988, 0.8348, 0.6117], ["N", 0.9987, 0.3289, 0.612], ["Ga", 0.1659, 0.6661, 0.5679], ["Ga", 0.3333, 0.999, 0.5677], ["Ga", 0.1655, 0.1655, 0.5676], ["Ga", 0.3336, 0.5004, 0.5669], ["Ga", 0.5002, 0.8328, 0.5677], ["Ga", 0.5003, 0.3333, 0.5672], ["Ga", 0.6665, 0.6671, 0.5673], ["Ga", 0.8333, 0.9995, 0.5684], ["Ga", 0.666, 0.1657, 0.568], ["Ga", 0.8324, 0.4989, 0.5665], ["Ga", 0.0006, 0.8346, 0.568], ["Ga", 0.9995, 0.3324, 0.5679], ["N", 0.0, 0.5, 0.5535], ["N", 0.1667, 0.8333, 0.5535], ["N", 0.0, 0.0, 0.5535], ["N", 0.1667, 0.3333, 0.5535], ["N", 0.3333, 0.6667, 0.5535], ["N", 0.3333, 0.1667, 0.5535], ["N", 0.5, 0.5, 0.5535], ["N", 0.6667, 0.8333, 0.5535], ["N", 0.5, 0.0, 0.5535], ["N", 0.6667, 0.3333, 0.5535], ["N", 0.8333, 0.6667, 0.5535], ["N", 0.8333, 0.1667, 0.5535], ["Ga", 0.0, 0.5, 0.5099], ["Ga", 0.1667, 0.8333, 0.5099], ["Ga", 0.0, 0.0, 0.5099], ["Ga", 0.1667, 0.3333, 0.5099], ["Ga", 0.3333, 0.6667, 0.5099], ["Ga", 0.3333, 0.1667, 0.5099], ["Ga", 0.5, 0.5, 0.5099], ["Ga", 0.6667, 0.8333, 0.5099], ["Ga", 0.5, 0.0, 0.5099], ["Ga", 0.6667, 0.3333, 0.5099], ["Ga", 0.8333, 0.6667, 0.5099], ["Ga", 0.8333, 0.1667, 0.5099], ["N", 0.1667, 0.6667, 0.4956], ["N", 0.3333, 1.0, 0.4956], ["N", 0.1667, 0.1667, 0.4956], ["N", 0.3333, 0.5, 0.4956], ["N", 0.5, 0.8333, 0.4956], ["N", 0.5, 0.3333, 0.4956], ["N", 0.6667, 0.6667, 0.4956], ["N", 0.8333, 1.0, 0.4956], ["N", 0.6667, 0.1667, 0.4956], ["N", 0.8333, 0.5, 0.4956], ["N", 0.0, 0.8333, 0.4956], ["N", 1.0, 0.3333, 0.4956], ["Ga", 0.1667, 0.6667, 0.452], ["Ga", 0.3333, 1.0, 0.452], ["Ga", 0.1667, 0.1667, 0.452], ["Ga", 0.3333, 0.5, 0.452], ["Ga", 0.5, 0.8333, 0.452], ["Ga", 0.5, 0.3333, 0.452], ["Ga", 0.6667, 0.6667, 0.452], ["Ga", 0.8333, 1.0, 0.452], ["Ga", 0.6667, 0.1667, 0.452], ["Ga", 0.8333, 0.5, 0.452], ["Ga", 0.0, 0.8333, 0.452], ["Ga", 1.0, 0.3333, 0.452], ["N", 0.0, 0.5, 0.4377], ["N", 0.1667, 0.8333, 0.4377], ["N", 0.0, 0.0, 0.4377], ["N", 0.1667, 0.3333, 0.4377], ["N", 0.3333, 0.6667, 0.4377], ["N", 0.3333, 0.1667, 0.4377], ["N", 0.5, 0.5, 0.4377], ["N", 0.6667, 0.8333, 0.4377], ["N", 0.5, 0.0, 0.4377], ["N", 0.6667, 0.3333, 0.4377], ["N", 0.8333, 0.6667, 0.4377], ["N", 0.8333, 0.1667, 0.4377], ["Ga", 0.0, 0.5, 0.394], ["Ga", 0.1667, 0.8333, 0.394], ["Ga", 0.0, 0.0, 0.394], ["Ga", 0.1667, 0.3333, 0.394], ["Ga", 0.3333, 0.6667, 0.394], ["Ga", 0.3333, 0.1667, 0.394], ["Ga", 0.5, 0.5, 0.394], ["Ga", 0.6667, 0.8333, 0.394], ["Ga", 0.5, 0.0, 0.394], ["Ga", 0.6667, 0.3333, 0.394], ["Ga", 0.8333, 0.6667, 0.394], ["Ga", 0.8333, 0.1667, 0.394], ["N", 0.1667, 0.6667, 0.3798], ["N", 0.3333, 1.0, 0.3798], ["N", 0.1667, 0.1667, 0.3798], ["N", 0.3333, 0.5, 0.3798], ["N", 0.5, 0.8333, 0.3798], ["N", 0.5, 0.3333, 0.3798], ["N", 0.6667, 0.6667, 0.3798], ["N", 0.8333, 1.0, 0.3798], ["N", 0.6667, 0.1667, 0.3798], ["N", 0.8333, 0.5, 0.3798], ["N", 0.0, 0.8333, 0.3798], ["N", 1.0, 0.3333, 0.3798], ["H", 0.3333, 1.0, 0.357], ["H", 0.1667, 0.1667, 0.357], ["H", 0.3333, 0.5, 0.357], ["H", 0.5, 0.8333, 0.357], ["H", 0.6667, 0.6667, 0.357], ["H", 0.6667, 0.1667, 0.357], ["H", 0.8333, 0.5, 0.357], ["H", 0.0, 0.8333, 0.357], ["H", 1.0, 0.3333, 0.357], ["Ga", 0.0016, 0.5057, 0.0026], ["Ga", 0.1704, 0.8436, 0.0001], ["Ga", 0.9989, 0.0053, 0.0012], ["Ga", 0.1672, 0.3422, 0.9998], ["Ga", 0.3369, 0.6764, 0.0007], ["Ga", 0.3302, 0.1751, 0.0001], ["Ga", 0.4978, 0.5072, 0.9981], ["Ga", 0.6682, 0.8377, 0.0026], ["Ga", 0.5011, 0.0104, 0.0013], ["Ga", 0.6672, 0.3378, 0.9993], ["Ga", 0.8356, 0.6796, 0.9989], ["Ga", 0.8331, 0.1725, 0.0015], ["N", 0.1681, 0.6744, 0.0142], ["N", 0.3338, 0.0092, 0.0149], ["N", 0.1636, 0.1735, 0.0147], ["N", 0.3341, 0.5072, 0.0144], ["N", 0.503, 0.8428, 0.0149], ["N", 0.5015, 0.3405, 0.0129], ["N", 0.6661, 0.6693, 0.0145], ["N", 0.8335, 0.0067, 0.0152], ["N", 0.6683, 0.1753, 0.0151], ["N", 0.833, 0.5084, 0.0132], ["N", 0.002, 0.8399, 0.0144], ["N", 0.0004, 0.3387, 0.0151], ["Ga", 0.1674, 0.6681, 0.058], ["Ga", 0.3333, 0.0012, 0.0581], ["Ga", 0.1665, 0.1676, 0.058], ["Ga", 0.3338, 0.5007, 0.0577], ["Ga", 0.5003, 0.8345, 0.0583], ["Ga", 0.5004, 0.3344, 0.0572], ["Ga", 0.6664, 0.666, 0.0579], ["Ga", 0.8337, 0.001, 0.0585], ["Ga", 0.6668, 0.1679, 0.0583], ["Ga", 0.8326, 0.5011, 0.0575], ["Ga", 0.0002, 0.8337, 0.0579], ["Ga", 0.0007, 0.3337, 0.0584], ["N", 0.0, 0.5, 0.0722], ["N", 0.1667, 0.8333, 0.0722], ["N", 0.0, 0.0, 0.0722], ["N", 0.1667, 0.3333, 0.0722], ["N", 0.3333, 0.6667, 0.0722], ["N", 0.3333, 0.1667, 0.0722], ["N", 0.5, 0.5, 0.0722], ["N", 0.6667, 0.8333, 0.0722], ["N", 0.5, 0.0, 0.0722], ["N", 0.6667, 0.3333, 0.0722], ["N", 0.8333, 0.6667, 0.0722], ["N", 0.8333, 0.1667, 0.0722], ["Ga", 0.0, 0.5, 0.1158], ["Ga", 0.1667, 0.8333, 0.1158], ["Ga", 0.0, 0.0, 0.1158], ["Ga", 0.1667, 0.3333, 0.1158], ["Ga", 0.3333, 0.6667, 0.1158], ["Ga", 0.3333, 0.1667, 0.1158], ["Ga", 0.5, 0.5, 0.1158], ["Ga", 0.6667, 0.8333, 0.1158], ["Ga", 0.5, 0.0, 0.1158], ["Ga", 0.6667, 0.3333, 0.1158], ["Ga", 0.8333, 0.6667, 0.1158], ["Ga", 0.8333, 0.1667, 0.1158], ["N", 0.1667, 0.6667, 0.1301], ["N", 0.3333, 1.0, 0.1301], ["N", 0.1667, 0.1667, 0.1301], ["N", 0.3333, 0.5, 0.1301], ["N", 0.5, 0.8333, 0.1301], ["N", 0.5, 0.3333, 0.1301], ["N", 0.6667, 0.6667, 0.1301], ["N", 0.8333, 1.0, 0.1301], ["N", 0.6667, 0.1667, 0.1301], ["N", 0.8333, 0.5, 0.1301], ["N", 0.0, 0.8333, 0.1301], ["N", 1.0, 0.3333, 0.1301], ["Ga", 0.1667, 0.6667, 0.1738], ["Ga", 0.3333, 1.0, 0.1738], ["Ga", 0.1667, 0.1667, 0.1738], ["Ga", 0.3333, 0.5, 0.1738], ["Ga", 0.5, 0.8333, 0.1738], ["Ga", 0.5, 0.3333, 0.1738], ["Ga", 0.6667, 0.6667, 0.1738], ["Ga", 0.8333, 1.0, 0.1738], ["Ga", 0.6667, 0.1667, 0.1738], ["Ga", 0.8333, 0.5, 0.1738], ["Ga", 0.0, 0.8333, 0.1738], ["Ga", 1.0, 0.3333, 0.1738], ["N", 0.0, 0.5, 0.188], ["N", 0.1667, 0.8333, 0.188], ["N", 0.0, 0.0, 0.188], ["N", 0.1667, 0.3333, 0.188], ["N", 0.3333, 0.6667, 0.188], ["N", 0.3333, 0.1667, 0.188], ["N", 0.5, 0.5, 0.188], ["N", 0.6667, 0.8333, 0.188], ["N", 0.5, 0.0, 0.188], ["N", 0.6667, 0.3333, 0.188], ["N", 0.8333, 0.6667, 0.188], ["N", 0.8333, 0.1667, 0.188], ["Ga", 0.0, 0.5, 0.2317], ["Ga", 0.1667, 0.8333, 0.2317], ["Ga", 0.0, 0.0, 0.2317], ["Ga", 0.1667, 0.3333, 0.2317], ["Ga", 0.3333, 0.6667, 0.2317], ["Ga", 0.3333, 0.1667, 0.2317], ["Ga", 0.5, 0.5, 0.2317], ["Ga", 0.6667, 0.8333, 0.2317], ["Ga", 0.5, 0.0, 0.2317], ["Ga", 0.6667, 0.3333, 0.2317], ["Ga", 0.8333, 0.6667, 0.2317], ["Ga", 0.8333, 0.1667, 0.2317], ["N", 0.1667, 0.6667, 0.246], ["N", 0.3333, 1.0, 0.246], ["N", 0.1667, 0.1667, 0.246], ["N", 0.3333, 0.5, 0.246], ["N", 0.5, 0.8333, 0.246], ["N", 0.5, 0.3333, 0.246], ["N", 0.6667, 0.6667, 0.246], ["N", 0.8333, 1.0, 0.246], ["N", 0.6667, 0.1667, 0.246], ["N", 0.8333, 0.5, 0.246], ["N", 0.0, 0.8333, 0.246], ["N", 1.0, 0.3333, 0.246], ["H", 0.3333, 1.0, 0.2687], ["H", 0.1667, 0.1667, 0.2687], ["H", 0.3333, 0.5, 0.2687], ["H", 0.5, 0.8333, 0.2687], ["H", 0.6667, 0.6667, 0.2687], ["H", 0.6667, 0.1667, 0.2687], ["H", 0.8333, 0.5, 0.2687], ["H", 0.0, 0.8333, 0.2687], ["H", 1.0, 0.3333, 0.2687], ["O", 0.8322, 0.2006, 0.9607], ["Tm", 0.1773, 0.7199, 0.8146], ["Tm", 0.7236, 0.0036, 0.7623], ["O", 0.1708, 0.3551, 0.9588], ["Tm", 0.8291, 0.8149, 0.8131], ["O", 0.1896, 0.8649, 0.7765], ["Tm", 0.8238, 0.09, 0.8751], ["O", 0.6857, 0.3094, 0.839], ["O", 0.9973, 0.0064, 0.6698], ["O", 0.0414, 0.8423, 0.8303], ["O", 0.1823, 0.2029, 0.716], ["O", 0.9488, 0.4796, 0.6648], ["O", 0.468, 0.6999, 0.8985], ["Ta", 0.7943, 0.4888, 0.6911], ["Tm", 0.0744, 0.9781, 0.8706], ["O", 0.0553, 0.7989, 0.8941], ["O", 0.2009, 0.3395, 0.6652], ["O", 0.3064, 0.177, 0.9596], ["Tm", 0.5229, 0.8721, 0.9364], ["O", 0.7442, 0.3934, 0.7808], ["O", 0.1743, 0.5929, 0.9086], ["Tm", 0.911, 0.3636, 0.748], ["O", 0.832, 0.6971, 0.7762], ["Tm", 0.3209, 0.5313, 0.9318], ["O", 0.8581, 0.5127, 0.912], ["O", 0.0936, 0.4285, 0.7177], ["O", 0.5135, 0.4622, 0.7769], ["O", 0.9699, 0.2792, 0.8447], ["O", 0.4531, 0.4752, 0.8399], ["Tm", 0.1437, 0.1811, 0.9335], ["O", 0.0438, 0.5536, 0.7779], ["O", 0.8906, 0.1501, 0.7312], ["Tm", 0.8806, 0.3827, 0.816], ["O", 0.3433, 0.7322, 0.7841], ["O", 0.0083, 0.5585, 0.845], ["O", 0.7701, 0.8629, 0.7311], ["O", 0.4883, 0.9666, 0.6664], ["Tm", 0.0227, 0.1702, 0.8124], ["O", 0.2675, 0.7535, 0.7222], ["Ta", 0.8552, 0.3509, 0.9377], ["O", 0.9807, 0.0039, 0.9597], ["O", 0.3364, 0.1731, 0.6661], ["Ta", 0.3544, 0.3298, 0.6867], ["O", 0.2377, 0.4308, 0.7827], ["O", 0.5783, 0.0718, 0.7776], ["O", 0.2887, 0.632, 0.8425], ["O", 0.3568, 0.6985, 0.9602], ["O", 0.3958, 0.0782, 0.7277], ["O", 0.5751, 0.9569, 0.7246], ["Tm", 0.1376, 0.6303, 0.6864], ["O", 0.4873, 0.4789, 0.6649], ["Tm", 0.9981, 0.0286, 0.744], ["Tm", 0.4162, 0.829, 0.8682], ["Tm", 0.3391, 0.0309, 0.9349], ["O", 0.9042, 0.9946, 0.8452], ["Tm", 0.5866, 0.6293, 0.8742], ["O", 0.4563, 0.3496, 0.7217], ["O", 0.497, 0.5163, 0.957], ["O", 0.1816, 0.8579, 0.9589], ["O", 0.1608, 0.8227, 0.6671], ["O", 0.6837, 0.8436, 0.9613], ["O", 0.4385, 0.6171, 0.73], ["O", 0.9976, 0.4982, 0.9602], ["Tm", 0.6403, 0.6529, 0.7516], ["O", 0.728, 0.5874, 0.7142], ["O", 0.739, 0.6283, 0.8421], ["O", 0.5029, 0.027, 0.9607], ["Tm", 0.0143, 0.2337, 0.6918], ["Tm", 0.8328, 0.8102, 0.6903], ["Tm", 0.2214, 0.9907, 0.6971], ["Tm", 0.3122, 0.32, 0.759], ["Tm", 0.1106, 0.4587, 0.8725], ["O", 0.3177, 0.6499, 0.6654], ["O", 0.4436, 0.2054, 0.7988], ["Tm", 0.6108, 0.4324, 0.815], ["O", 0.9675, 0.0272, 0.9047], ["O", 0.4036, 0.9236, 0.906], ["Tm", 0.5621, 0.2609, 0.7546], ["O", 0.9541, 0.5651, 0.7181], ["O", 0.8237, 0.1649, 0.6674], ["Tm", 0.0003, 0.7105, 0.7543], ["O", 0.6616, 0.8093, 0.6673], ["O", 0.886, 0.2333, 0.7863], ["O", 0.5359, 0.4467, 0.8961], ["O", 0.7666, 0.7222, 0.904], ["Tm", 0.8973, 0.6318, 0.8707], ["O", 0.6189, 0.7587, 0.7928], ["O", 0.7173, 0.9453, 0.9114], ["Tm", 0.2331, 0.0317, 0.8079], ["Tm", 0.2427, 0.5774, 0.7497], ["Tm", 0.5537, 0.0998, 0.8235], ["Tm", 0.0744, 0.6857, 0.9303], ["Tm", 0.3448, 0.302, 0.8725], ["O", 0.62, 0.9881, 0.8523], ["Tm", 0.3898, 0.9131, 0.7543], ["O", 0.8313, 0.6421, 0.6634], ["O", 0.6895, 0.3494, 0.956], ["O", 0.8374, 0.7075, 0.9574], ["Tm", 0.67, 0.52, 0.9344], ["O", 0.342, 0.9316, 0.8335], ["O", 0.7266, 0.3144, 0.7205], ["Ta", 0.8273, 0.8785, 0.9322], ["O", 0.0333, 0.8765, 0.7222], ["O", 0.8911, 0.9925, 0.7847], ["O", 0.6599, 0.3283, 0.6667], ["O", 0.9008, 0.2906, 0.9024], ["Tm", 0.6424, 0.1262, 0.692], ["O", 0.1578, 0.1325, 0.7777], ["O", 0.2202, 0.3604, 0.896], ["Tm", 0.4877, 0.7768, 0.695], ["O", 0.1952, 0.1568, 0.8402], ["O", 0.256, 0.1168, 0.9002], ["Tm", 0.4098, 0.598, 0.8074]]}, "structure_after_r2scan": {"lattice_angstrom": [[9.567, 5.524, 0.0], [-9.567, 5.524, 0.0], [0.0, 0.0, 44.84]], "sites_fractional": [["Ga", 0.9894, 0.4892, 0.6232], ["Ga", 0.1656, 0.8308, 0.6266], ["Ga", 0.9988, 0.9969, 0.6283], ["Ga", 0.1752, 0.3346, 0.6252], ["Ga", 0.3303, 0.6608, 0.6233], ["Ga", 0.3352, 0.1673, 0.6269], ["Ga", 0.5031, 0.4981, 0.6245], ["Ga", 0.6658, 0.8279, 0.6264], ["Ga", 0.4982, 0.9889, 0.6273], ["Ga", 0.6626, 0.325, 0.6241], ["Ga", 0.833, 0.6572, 0.6226], ["Ga", 0.8328, 0.1617, 0.6244], ["N", 0.16, 0.6613, 0.6114], ["N", 0.3343, 0.9985, 0.6131], ["N", 0.1657, 0.1619, 0.6124], ["N", 0.3371, 0.4975, 0.6101], ["N", 0.4996, 0.8263, 0.6107], ["N", 0.4983, 0.3295, 0.6109], ["N", 0.6681, 0.6633, 0.6109], ["N", 0.8332, 0.994, 0.6117], ["N", 0.6636, 0.1584, 0.6113], ["N", 0.8271, 0.4902, 0.6087], ["N", 0.9993, 0.8314, 0.6121], ["N", 0.0041, 0.3294, 0.6114], ["Ga", 0.1656, 0.6666, 0.5678], ["Ga", 0.3341, 0.0003, 0.5688], ["Ga", 0.1663, 0.1655, 0.5685], ["Ga", 0.3339, 0.4996, 0.5672], ["Ga", 0.5008, 0.8333, 0.5678], ["Ga", 0.4995, 0.3327, 0.5676], ["Ga", 0.6664, 0.6667, 0.5676], ["Ga", 0.8336, 0.9986, 0.5683], ["Ga", 0.6658, 0.1651, 0.568], ["Ga", 0.8323, 0.4987, 0.5664], ["Ga", 0.0005, 0.8343, 0.5683], ["Ga", 0.001, 0.3327, 0.5677], ["N", 0.0, 0.5, 0.5535], ["N", 0.1667, 0.8333, 0.5535], ["N", 0.0, 0.0, 0.5535], ["N", 0.1667, 0.3333, 0.5535], ["N", 0.3333, 0.6667, 0.5535], ["N", 0.3333, 0.1667, 0.5535], ["N", 0.5, 0.5, 0.5535], ["N", 0.6667, 0.8333, 0.5535], ["N", 0.5, 0.0, 0.5535], ["N", 0.6667, 0.3333, 0.5535], ["N", 0.8333, 0.6667, 0.5535], ["N", 0.8333, 0.1667, 0.5535], ["Ga", 0.0, 0.5, 0.5099], ["Ga", 0.1667, 0.8333, 0.5099], ["Ga", 0.0, 0.0, 0.5099], ["Ga", 0.1667, 0.3333, 0.5099], ["Ga", 0.3333, 0.6667, 0.5099], ["Ga", 0.3333, 0.1667, 0.5099], ["Ga", 0.5, 0.5, 0.5099], ["Ga", 0.6667, 0.8333, 0.5099], ["Ga", 0.5, 0.0, 0.5099], ["Ga", 0.6667, 0.3333, 0.5099], ["Ga", 0.8333, 0.6667, 0.5099], ["Ga", 0.8333, 0.1667, 0.5099], ["N", 0.1667, 0.6667, 0.4956], ["N", 0.3333, 1.0, 0.4956], ["N", 0.1667, 0.1667, 0.4956], ["N", 0.3333, 0.5, 0.4956], ["N", 0.5, 0.8333, 0.4956], ["N", 0.5, 0.3333, 0.4956], ["N", 0.6667, 0.6667, 0.4956], ["N", 0.8333, 1.0, 0.4956], ["N", 0.6667, 0.1667, 0.4956], ["N", 0.8333, 0.5, 0.4956], ["N", 0.0, 0.8333, 0.4956], ["N", 1.0, 0.3333, 0.4956], ["Ga", 0.1667, 0.6667, 0.452], ["Ga", 0.3333, 1.0, 0.452], ["Ga", 0.1667, 0.1667, 0.452], ["Ga", 0.3333, 0.5, 0.452], ["Ga", 0.5, 0.8333, 0.452], ["Ga", 0.5, 0.3333, 0.452], ["Ga", 0.6667, 0.6667, 0.452], ["Ga", 0.8333, 1.0, 0.452], ["Ga", 0.6667, 0.1667, 0.452], ["Ga", 0.8333, 0.5, 0.452], ["Ga", 0.0, 0.8333, 0.452], ["Ga", 1.0, 0.3333, 0.452], ["N", 0.0, 0.5, 0.4377], ["N", 0.1667, 0.8333, 0.4377], ["N", 0.0, 0.0, 0.4377], ["N", 0.1667, 0.3333, 0.4377], ["N", 0.3333, 0.6667, 0.4377], ["N", 0.3333, 0.1667, 0.4377], ["N", 0.5, 0.5, 0.4377], ["N", 0.6667, 0.8333, 0.4377], ["N", 0.5, 0.0, 0.4377], ["N", 0.6667, 0.3333, 0.4377], ["N", 0.8333, 0.6667, 0.4377], ["N", 0.8333, 0.1667, 0.4377], ["Ga", 0.0, 0.5, 0.394], ["Ga", 0.1667, 0.8333, 0.394], ["Ga", 0.0, 0.0, 0.394], ["Ga", 0.1667, 0.3333, 0.394], ["Ga", 0.3333, 0.6667, 0.394], ["Ga", 0.3333, 0.1667, 0.394], ["Ga", 0.5, 0.5, 0.394], ["Ga", 0.6667, 0.8333, 0.394], ["Ga", 0.5, 0.0, 0.394], ["Ga", 0.6667, 0.3333, 0.394], ["Ga", 0.8333, 0.6667, 0.394], ["Ga", 0.8333, 0.1667, 0.394], ["N", 0.1667, 0.6667, 0.3798], ["N", 0.3333, 1.0, 0.3798], ["N", 0.1667, 0.1667, 0.3798], ["N", 0.3333, 0.5, 0.3798], ["N", 0.5, 0.8333, 0.3798], ["N", 0.5, 0.3333, 0.3798], ["N", 0.6667, 0.6667, 0.3798], ["N", 0.8333, 1.0, 0.3798], ["N", 0.6667, 0.1667, 0.3798], ["N", 0.8333, 0.5, 0.3798], ["N", 0.0, 0.8333, 0.3798], ["N", 1.0, 0.3333, 0.3798], ["H", 0.3333, 1.0, 0.357], ["H", 0.1667, 0.1667, 0.357], ["H", 0.3333, 0.5, 0.357], ["H", 0.5, 0.8333, 0.357], ["H", 0.6667, 0.6667, 0.357], ["H", 0.6667, 0.1667, 0.357], ["H", 0.8333, 0.5, 0.357], ["H", 0.0, 0.8333, 0.357], ["H", 1.0, 0.3333, 0.357], ["Ga", 0.003, 0.5055, 0.0009], ["Ga", 0.1711, 0.8436, 0.0004], ["Ga", 0.9988, 0.0035, 0.0017], ["Ga", 0.168, 0.34, 0.9992], ["Ga", 0.3345, 0.6714, 0.9996], ["Ga", 0.3313, 0.1744, 0.0004], ["Ga", 0.5003, 0.5067, 0.9991], ["Ga", 0.669, 0.836, 0.0033], ["Ga", 0.5037, 0.0088, 0.0009], ["Ga", 0.6694, 0.336, 0.9995], ["Ga", 0.8357, 0.6778, 0.9995], ["Ga", 0.8346, 0.1723, 0.0012], ["N", 0.1684, 0.6732, 0.0139], ["N", 0.3369, 0.0091, 0.0149], ["N", 0.1642, 0.1719, 0.0148], ["N", 0.3342, 0.5052, 0.0143], ["N", 0.501, 0.8387, 0.0144], ["N", 0.5033, 0.3392, 0.0132], ["N", 0.6675, 0.6687, 0.0155], ["N", 0.834, 0.0062, 0.0154], ["N", 0.6693, 0.1733, 0.0152], ["N", 0.8351, 0.5074, 0.0131], ["N", 0.0026, 0.8388, 0.0147], ["N", 0.0025, 0.3396, 0.0147], ["Ga", 0.1672, 0.6676, 0.0576], ["Ga", 0.3338, 0.0013, 0.0579], ["Ga", 0.1664, 0.1677, 0.0579], ["Ga", 0.3335, 0.5004, 0.0576], ["Ga", 0.4995, 0.8338, 0.0579], ["Ga", 0.5007, 0.3342, 0.0572], ["Ga", 0.6665, 0.6659, 0.0583], ["Ga", 0.8337, 0.0013, 0.0585], ["Ga", 0.6669, 0.1676, 0.0582], ["Ga", 0.8334, 0.5011, 0.0573], ["Ga", 0.0002, 0.8336, 0.058], ["Ga", 0.001, 0.3342, 0.0579], ["N", 0.0, 0.5, 0.0722], ["N", 0.1667, 0.8333, 0.0722], ["N", 0.0, 0.0, 0.0722], ["N", 0.1667, 0.3333, 0.0722], ["N", 0.3333, 0.6667, 0.0722], ["N", 0.3333, 0.1667, 0.0722], ["N", 0.5, 0.5, 0.0722], ["N", 0.6667, 0.8333, 0.0722], ["N", 0.5, 0.0, 0.0722], ["N", 0.6667, 0.3333, 0.0722], ["N", 0.8333, 0.6667, 0.0722], ["N", 0.8333, 0.1667, 0.0722], ["Ga", 0.0, 0.5, 0.1158], ["Ga", 0.1667, 0.8333, 0.1158], ["Ga", 0.0, 0.0, 0.1158], ["Ga", 0.1667, 0.3333, 0.1158], ["Ga", 0.3333, 0.6667, 0.1158], ["Ga", 0.3333, 0.1667, 0.1158], ["Ga", 0.5, 0.5, 0.1158], ["Ga", 0.6667, 0.8333, 0.1158], ["Ga", 0.5, 0.0, 0.1158], ["Ga", 0.6667, 0.3333, 0.1158], ["Ga", 0.8333, 0.6667, 0.1158], ["Ga", 0.8333, 0.1667, 0.1158], ["N", 0.1667, 0.6667, 0.1301], ["N", 0.3333, 1.0, 0.1301], ["N", 0.1667, 0.1667, 0.1301], ["N", 0.3333, 0.5, 0.1301], ["N", 0.5, 0.8333, 0.1301], ["N", 0.5, 0.3333, 0.1301], ["N", 0.6667, 0.6667, 0.1301], ["N", 0.8333, 1.0, 0.1301], ["N", 0.6667, 0.1667, 0.1301], ["N", 0.8333, 0.5, 0.1301], ["N", 0.0, 0.8333, 0.1301], ["N", 1.0, 0.3333, 0.1301], ["Ga", 0.1667, 0.6667, 0.1738], ["Ga", 0.3333, 1.0, 0.1738], ["Ga", 0.1667, 0.1667, 0.1738], ["Ga", 0.3333, 0.5, 0.1738], ["Ga", 0.5, 0.8333, 0.1738], ["Ga", 0.5, 0.3333, 0.1738], ["Ga", 0.6667, 0.6667, 0.1738], ["Ga", 0.8333, 1.0, 0.1738], ["Ga", 0.6667, 0.1667, 0.1738], ["Ga", 0.8333, 0.5, 0.1738], ["Ga", 0.0, 0.8333, 0.1738], ["Ga", 1.0, 0.3333, 0.1738], ["N", 0.0, 0.5, 0.188], ["N", 0.1667, 0.8333, 0.188], ["N", 0.0, 0.0, 0.188], ["N", 0.1667, 0.3333, 0.188], ["N", 0.3333, 0.6667, 0.188], ["N", 0.3333, 0.1667, 0.188], ["N", 0.5, 0.5, 0.188], ["N", 0.6667, 0.8333, 0.188], ["N", 0.5, 0.0, 0.188], ["N", 0.6667, 0.3333, 0.188], ["N", 0.8333, 0.6667, 0.188], ["N", 0.8333, 0.1667, 0.188], ["Ga", 0.0, 0.5, 0.2317], ["Ga", 0.1667, 0.8333, 0.2317], ["Ga", 0.0, 0.0, 0.2317], ["Ga", 0.1667, 0.3333, 0.2317], ["Ga", 0.3333, 0.6667, 0.2317], ["Ga", 0.3333, 0.1667, 0.2317], ["Ga", 0.5, 0.5, 0.2317], ["Ga", 0.6667, 0.8333, 0.2317], ["Ga", 0.5, 0.0, 0.2317], ["Ga", 0.6667, 0.3333, 0.2317], ["Ga", 0.8333, 0.6667, 0.2317], ["Ga", 0.8333, 0.1667, 0.2317], ["N", 0.1667, 0.6667, 0.246], ["N", 0.3333, 1.0, 0.246], ["N", 0.1667, 0.1667, 0.246], ["N", 0.3333, 0.5, 0.246], ["N", 0.5, 0.8333, 0.246], ["N", 0.5, 0.3333, 0.246], ["N", 0.6667, 0.6667, 0.246], ["N", 0.8333, 1.0, 0.246], ["N", 0.6667, 0.1667, 0.246], ["N", 0.8333, 0.5, 0.246], ["N", 0.0, 0.8333, 0.246], ["N", 1.0, 0.3333, 0.246], ["H", 0.3333, 1.0, 0.2687], ["H", 0.1667, 0.1667, 0.2687], ["H", 0.3333, 0.5, 0.2687], ["H", 0.5, 0.8333, 0.2687], ["H", 0.6667, 0.6667, 0.2687], ["H", 0.6667, 0.1667, 0.2687], ["H", 0.8333, 0.5, 0.2687], ["H", 0.0, 0.8333, 0.2687], ["H", 1.0, 0.3333, 0.2687], ["O", 0.8381, 0.2055, 0.961], ["Tm", 0.1644, 0.6787, 0.8126], ["Tm", 0.6969, 0.9538, 0.7645], ["O", 0.1744, 0.347, 0.9584], ["Tm", 0.8185, 0.7889, 0.814], ["O", 0.1636, 0.8178, 0.7763], ["Tm", 0.8154, 0.071, 0.8755], ["O", 0.6697, 0.2877, 0.8371], ["O", 0.0013, 0.9956, 0.6707], ["O", 0.0256, 0.8164, 0.8308], ["O", 0.1792, 0.1862, 0.7186], ["O", 0.9492, 0.471, 0.6639], ["O", 0.4733, 0.6939, 0.8989], ["Ta", 0.7936, 0.467, 0.6897], ["Tm", 0.0677, 0.9548, 0.8716], ["O", 0.0609, 0.7763, 0.8937], ["O", 0.2092, 0.3429, 0.6666], ["O", 0.3065, 0.1729, 0.96], ["Tm", 0.5198, 0.8556, 0.9366], ["O", 0.7287, 0.3537, 0.7781], ["O", 0.1872, 0.5707, 0.905], ["Tm", 0.8926, 0.3264, 0.7473], ["O", 0.7934, 0.6361, 0.7801], ["Tm", 0.3306, 0.5121, 0.9299], ["O", 0.836, 0.4843, 0.9098], ["O", 0.0708, 0.3907, 0.7182], ["O", 0.4925, 0.4583, 0.7799], ["O", 0.9556, 0.2497, 0.8439], ["O", 0.4545, 0.4563, 0.8406], ["Tm", 0.1396, 0.1679, 0.9331], ["O", 0.025, 0.5151, 0.7779], ["O", 0.8586, 0.1128, 0.727], ["Tm", 0.8681, 0.3508, 0.8149], ["O", 0.3251, 0.6878, 0.782], ["O", 0.9999, 0.5279, 0.844], ["O", 0.7514, 0.8258, 0.7316], ["O", 0.5038, 0.9546, 0.667], ["Tm", 0.0114, 0.1406, 0.8118], ["O", 0.2777, 0.7079, 0.721], ["Ta", 0.8616, 0.3528, 0.9364], ["O", 0.9765, 0.9973, 0.9605], ["O", 0.3394, 0.1892, 0.6689], ["Ta", 0.3691, 0.36, 0.6923], ["O", 0.22, 0.3855, 0.784], ["O", 0.5538, 0.0299, 0.7779], ["O", 0.2821, 0.6054, 0.8421], ["O", 0.3396, 0.6795, 0.9584], ["O", 0.3609, 0.0379, 0.7304], ["O", 0.5575, 0.9163, 0.7258], ["Tm", 0.1344, 0.6315, 0.6856], ["O", 0.5012, 0.4844, 0.6661], ["Tm", 0.983, 0.0079, 0.7435], ["Tm", 0.3918, 0.7975, 0.8696], ["Tm", 0.3496, 0.0341, 0.9359], ["O", 0.8897, 0.9676, 0.8458], ["Tm", 0.5839, 0.6132, 0.8745], ["O", 0.4618, 0.3246, 0.7246], ["O", 0.5023, 0.5168, 0.9585], ["O", 0.1885, 0.8647, 0.9599], ["O", 0.1633, 0.8259, 0.6679], ["O", 0.6794, 0.8367, 0.9624], ["O", 0.4007, 0.5292, 0.7201], ["O", 0.0052, 0.5059, 0.9582], ["Tm", 0.6292, 0.6165, 0.75], ["O", 0.7381, 0.5724, 0.7153], ["O", 0.7339, 0.6052, 0.8432], ["O", 0.5105, 0.0201, 0.96], ["Tm", 0.0207, 0.214, 0.6911], ["Tm", 0.8313, 0.7903, 0.6905], ["Tm", 0.2107, 0.0027, 0.6967], ["Tm", 0.3102, 0.2748, 0.7632], ["Tm", 0.1035, 0.428, 0.8711], ["O", 0.3084, 0.6421, 0.6633], ["O", 0.4242, 0.1852, 0.7939], ["Tm", 0.6193, 0.4263, 0.8113], ["O", 0.9642, 0.0102, 0.905], ["O", 0.356, 0.8714, 0.9099], ["Tm", 0.549, 0.211, 0.7517], ["O", 0.9526, 0.5406, 0.718], ["O", 0.841, 0.1594, 0.6648], ["Tm", 0.9679, 0.6714, 0.7542], ["O", 0.6658, 0.8064, 0.6674], ["O", 0.8692, 0.195, 0.7858], ["O", 0.5146, 0.4367, 0.9001], ["O", 0.7652, 0.7111, 0.9043], ["Tm", 0.8991, 0.6124, 0.8703], ["O", 0.6089, 0.7433, 0.7906], ["O", 0.7159, 0.9369, 0.913], ["Tm", 0.2138, 0.9922, 0.8071], ["Tm", 0.2238, 0.5244, 0.7483], ["Tm", 0.5378, 0.0748, 0.8232], ["Tm", 0.1371, 0.7002, 0.9287], ["Tm", 0.3434, 0.2812, 0.8714], ["O", 0.6004, 0.9727, 0.8558], ["Tm", 0.3652, 0.8698, 0.7532], ["O", 0.8293, 0.6273, 0.6634], ["O", 0.6941, 0.3475, 0.9571], ["O", 0.8291, 0.7046, 0.9585], ["Tm", 0.6724, 0.5142, 0.9348], ["O", 0.328, 0.9021, 0.8325], ["O", 0.719, 0.2835, 0.7176], ["Ta", 0.8244, 0.8664, 0.9334], ["O", 0.0191, 0.8539, 0.723], ["O", 0.878, 0.9592, 0.7844], ["O", 0.6613, 0.3192, 0.6651], ["O", 0.9072, 0.2804, 0.9024], ["Tm", 0.6713, 0.0907, 0.6941], ["O", 0.1359, 0.0908, 0.7783], ["O", 0.2157, 0.3358, 0.8953], ["Tm", 0.4759, 0.7485, 0.6932], ["O", 0.1876, 0.1272, 0.8401], ["O", 0.2542, 0.0988, 0.9004], ["Tm", 0.4011, 0.5654, 0.8066]]}, "definitions": "The barrier for holes is the channel's valence edge less the insulator's, and that for electrons is the insulator's conduction edge less the channel's. By our own rule, the glass's valence edge passes over one filled level for every 20 anions, which in oxides usually puts it 0.2 to 0.7 eV under the highest, and with nitrogen can put it further. Its conduction edge passes over up to as many empty levels that are spread over fewer than ten atoms.", "run_times": ["r²SCAN and HSE06 on the channel's crystal in our DFT code (4 atoms): 11 s on 16 vCPUs (Intel Xeon).", "melt, quench and vibrations of the glass with PET-MAD, 6 runs (99 atoms): 2,076 to 2,192 s each on 4 vCPUs (AMD EPYC).", "r²SCAN relaxation of the glass in our DFT code, 6 runs (99 atoms): 139 to 626 s each on 16 vCPUs (Intel Xeon).", "levels of the glass in our DFT code, once with HSE06 and twice with dielectric-dependent PBE0, 6 runs (99 atoms): 319 to 425 s each on 16 vCPUs (Intel Xeon).", "melt and quench of the insulator on the channel with PET-MAD, 10 runs (281 atoms): 775 to 2,144 s each on 16 vCPUs (AMD EPYC, Intel Xeon).", "r²SCAN relaxation of the stack in our DFT code, 10 runs (371 atoms): 350 to 1,173 s each on 16 vCPUs (AMD EPYC, Intel Xeon)."]}